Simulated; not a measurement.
{"formula": "KY3Ag2Se6", "space_group": "C2/m", "property": "orbital make-up of the electronic states", "method": {"name": "r²SCAN+rVV10, with Löwdin's projections of the states", "program": "our DFT code", "known_error": "In our tests on 61 crystals, our DFT code and VASP agreed within 0.05 eV on a centre and 1 point on a share nine times in ten, but another choice of orbitals often changes a share by 10 to 60% of itself, and typically moves a centre by 0.1 eV, or by 0.3 for an early metal's d and 0.7 for a metal's p."}, "notes": ["Our DFT code projects the states on free atoms' orbitals, made orthogonal by Löwdin's method, and our own script averages over energy, so counts and shares are approximate.", "A shell's centre is the mean energy of the middle 80% of its filled states, over all its element's atoms, and its marks are the means around their 10% and 90% points. Its count includes its share of the bonds, so a formally empty shell has one too.", "Energies are from the valence-band top, and states are counted down to −12 eV, or −17 for K 3p, Y 4d and Se 4p. A shell may have gaps between its marks, so its centre is a mean and needn't be a level. Weight in a distant band can pull a mark far out, and the centre too.", "The shares of the highest filled and the lowest empty state are means over any states that are degenerate with them. Those within 0.3 eV can differ, since a flatter band nearby can outweigh that state.", "The rest of the states lies in shells that aren't named, such as most elements' outer s, or in no orbital, as between the atoms. Most metals' empty p shells aren't projected on, so their neighbours' counts and shares take in part of that weight.", "The d shell of Y is wide enough to take in part of the neighbours' states, so its weight in the filled states can be too high.", "These states are calculated without spin–orbit coupling, which would split Se 4p.", "The remaining notes are on the crystal's structure and ground state.", "r²SCAN+rVV10 puts Cu's and Ag's filled d levels too high, so such a compound's gap is typically 0.6 to 1.1 eV too narrow, and can close."], "values": {"filled_shells": {"K 3p": {"electrons_per_atom": 6.0, "centre_eV": -12.9, "lower_mark_eV": -13.2, "upper_mark_eV": -11.9}, "Ag 4d": {"electrons_per_atom": 9.9, "centre_eV": -3.04, "lower_mark_eV": -3.8, "upper_mark_eV": -1.5}, "Y 4d": {"electrons_per_atom": 1.8, "centre_eV": null, "lower_mark_eV": null, "upper_mark_eV": -1.1}, "Se 4p": {"electrons_per_atom": 4.8, "centre_eV": -2.11, "lower_mark_eV": -3.8, "upper_mark_eV": -0.7}}, "shares_within_0.3_eV_of_the_valence_band_top_percent": {"Se 4p": 81, "Ag 4d": 14, "Y 4d": 3, "the rest": 2}, "shares_within_0.3_eV_of_the_conduction_band_bottom_percent": {"Y 4d": 77, "Se 4p": 8, "Ag 4d": 1, "the rest": 13}, "shares_of_the_highest_filled_state_percent": {"Se 4p": 83, "Ag 4d": 15, "Y 4d": 1, "the rest": 1}, "shares_of_the_lowest_empty_state_percent": {"Y 4d": 78, "Se 4p": 6, "Ag 4d": 2, "the rest": 14}}, "structure": {"cell": {"a": 18.871, "b": 4.127, "c": 8.186, "beta": 105}, "sites": [["K", "2a", 0, 0, 0], ["Ag", "4i", 0.3125, 0, 0.6763], ["Y", "2c", 0, 0, 0.5], ["Y", "4i", 0.3294, 0, 0.1828], ["Se", "4i", 0.1601, 0, 0.5622], ["Se", "4i", 0.1741, 0, 0.072], ["Se", "4i", 0.4846, 0, 0.2627]], "relaxed_in": "r²SCAN+rVV10", "starting_structure": "a calculated one from the Alexandria database"}, "ground_state": {"method": "r²SCAN+rVV10", "program": "our DFT code", "energy_above_hull_meV_per_atom": 58, "magnetic_order": "none"}, "notes_on_the_results": {"notes": ["Part of Y 4d lies far down, among the s bands, which pull its lower mark down to −10.9 eV, and can pull its centre too, which comes out at −3.10 eV, so neither is given as a value.", "The highest energy at which K 3p holds most of the states is −12.76 eV, with no empty range between that and the next filled states."]}, "run_times": {"this_property": ["Our DFT code, r²SCAN+rVV10 single point with density of states (12 atoms, 144 k-points, 1,372-point k-mesh for the density of states): 2.5 min on 16 vCPUs (Intel Xeon)."]}}